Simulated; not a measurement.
{"formula": "BaSrTe4", "space_group": "P4/nbm", "property": "Bader charges", "method": {"name": "r²SCAN+rVV10, with Bader's analysis of the density", "program": "our DFT code", "known_error": "In our tests on over 100 crystals, our DFT code's and VASP's mean charges of an element differed by 0.01 e in the median, and by about 0.3 e at most, in perchlorates, where our DFT code's match a calculation with all the electrons."}, "notes": ["A Bader charge is not an oxidation state: in a salt it's usually smaller, and in an alloy it also counts how the atoms share the space.", "Our own script averages the atoms' charges, and gives any maximum of the density on a bond between two like atoms of a non-metal or metalloid to those atoms.", "The values leave out spin–orbit coupling.", "The remaining notes are on the crystal's structure and ground state.", "Without spin–orbit coupling, a narrow gap in r²SCAN+rVV10 of a compound of Sb, Te, Hg or Tl can be too wide as well as too narrow."], "structure": {"origin_choice": 2, "cell": {"a": 7.109, "c": 8.662}, "sites": [["Ba", "2a", 0.25, 0.25, 0], ["Sr", "2b", 0.25, 0.25, 0.5], ["Te", "8m", 0.1113, 0.8887, 0.2623]], "relaxed_in": "r²SCAN+rVV10", "starting_structure": "a calculated one from the Alexandria database"}, "values": {"mean_charges_e": {"Ba": 1.39, "Sr": 1.47, "Te": -0.72}, "mean_basin_volumes_Å3": {"Ba": 28.4, "Sr": 20.2, "Te": 42.5}}, "ground_state": {"method": "r²SCAN+rVV10", "program": "our DFT code", "energy_above_hull_meV_per_atom": 14, "magnetic_order": "none"}, "run_times": {"this_property": ["Our DFT code, r²SCAN+rVV10 single point with Bader charges (12 atoms, 96 k-points): 29 s on 4 vCPUs (AMD EPYC)."]}}